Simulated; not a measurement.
{"material": "amorphous Si₁O₀.₄₄N₁.₀₄ on GaN", "family": "amorphous insulators on GaN and silicon carbide", "design": {"channel": "GaN", "host": "Si", "guest": "Si", "share": 0.2, "nitrogen": 0.7}, "what": "one periodic stack of amorphous Si₁O₀.₄₄N₁.₀₄ and GaN(0001), with two interfaces", "formula": "Ga120H18N182O26Si55", "method": "Quenched from the melt with the learned potential PET-MAD, and partly relaxed in r²SCAN with the channel's inner planes held. The barriers use this stack's line-up, HSE06 edges for the channel, and dielectric-dependent PBE0 edges for the vibrating glass. The channel is two mirrored halves, whose backs are capped with hydrogen and face each other across a gap.", "check_against_measurements": {"summary": "Barriers for holes were compared with 18 photoemission values from three groups, mostly of simple oxides on GaN. A change of insulator within one group's values was 0.63 eV off, against 1.03 eV for predicting no change, but among the metal oxides alone it was hardly better than predicting no change. Barriers for electrons failed the same check (1.6 eV off, no better than no change), and oxynitrides, the interface's own dipole and the other properties are unchecked.", "properties": {"barrier for holes": {"bar": "missed, with an error in a change of 0.63 eV, where 0.5 was allowed and predicting no change gives 1.03", "least_change_taken_as_resolved": "0.65 eV"}}, "failed": {"barrier for electrons": "an error in a change of 1.63 eV, against a bar of 0.50 and 1.60 for predicting no change"}}, "known_limit": "Against 12 measured cases on GaN and SiC, ten of this method's conduction edges were within about 0.8 eV, as often high as low. MgO's was about 3 eV too low, and that of an oxide of Al and Ti 1.5 eV too high. So a change in the barrier for electrons between insulators was no better than predicting none.", "caveats": ["By our own rule, a cell is partly crystallised if its cations' strongest Bragg peak is over half a perfect crystal's. Glassy ones have 0.15 to 0.4 of it, and some lie between.", "The hybrid's gaps of these glasses can miss those of real films by about 2 eV either way. Silica's is 9.9 eV against a measured 8.9 (Afanas'ev and Stesmans, 2000), and MgO's barriers on GaN are 2.3 eV for holes and 0.1 for electrons, against a measured 1.2 and 2.8 (Supardan and colleagues, 2019)."], "against_photoemission": "This very pair wasn't compared. In the check's Si₃N₄ on GaN, the barrier for holes is 0.53 eV above one group's measured value. Nitrogen moves the valence edge, and this design may miss by another amount.", "quench_ps": 13.8, "partly_crystallised": false, "strongest_bragg_peak_of_the_cations": 0.333, "barriers_ev": {"electrons": 2.196, "holes": 0.438}, "r2scan_gap_at_one_k_point_ev": 1.263, "largest_force_left_ev_angstrom": 0.096, "structure_from_learned_potential": {"lattice_angstrom": [[9.567, 5.524, 0.0], [-9.567, 5.524, 0.0], [0.0, 0.0, 47.516]], "sites_fractional": [["Ga", 0.0081, 0.4996, 0.5913], ["Ga", 0.1622, 0.8205, 0.5914], ["Ga", 0.001, 0.0027, 0.5896], ["Ga", 0.1683, 0.329, 0.59], ["Ga", 0.3403, 0.666, 0.5918], ["Ga", 0.3291, 0.1606, 0.5881], ["Ga", 0.4977, 0.4979, 0.5884], ["Ga", 0.6673, 0.8406, 0.5892], ["Ga", 0.4975, 0.0005, 0.5894], ["Ga", 0.6686, 0.3369, 0.5891], ["Ga", 0.8246, 0.6713, 0.5963], ["Ga", 0.8307, 0.1654, 0.5894], ["N", 0.1705, 0.6592, 0.5762], ["N", 0.326, 0.9912, 0.5768], ["N", 0.167, 0.1648, 0.5752], ["N", 0.3343, 0.4978, 0.5766], ["N", 0.4983, 0.8348, 0.5762], ["N", 0.5011, 0.3343, 0.5761], ["N", 0.6631, 0.6673, 0.5773], ["N", 0.8365, 0.0032, 0.5753], ["N", 0.6658, 0.1712, 0.5756], ["N", 0.8395, 0.5072, 0.5814], ["N", 0.9949, 0.8281, 0.5796], ["N", 0.0009, 0.3324, 0.5779], ["Ga", 0.1677, 0.6658, 0.5358], ["Ga", 0.3322, 0.9979, 0.5357], ["Ga", 0.1663, 0.1663, 0.535], ["Ga", 0.3334, 0.5003, 0.5355], ["Ga", 0.4993, 0.8332, 0.5356], ["Ga", 0.5, 0.3336, 0.535], ["Ga", 0.6671, 0.6672, 0.5359], ["Ga", 0.8341, 0.0006, 0.5351], ["Ga", 0.6664, 0.1669, 0.5352], ["Ga", 0.8351, 0.5023, 0.5369], ["Ga", 0.9991, 0.8321, 0.5372], ["Ga", 0.0002, 0.3333, 0.536], ["N", 0.0, 0.5, 0.5224], ["N", 0.1667, 0.8333, 0.5224], ["N", 0.0, 0.0, 0.5224], ["N", 0.1667, 0.3333, 0.5224], ["N", 0.3333, 0.6667, 0.5224], ["N", 0.3333, 0.1667, 0.5224], ["N", 0.5, 0.5, 0.5224], ["N", 0.6667, 0.8333, 0.5224], ["N", 0.5, 0.0, 0.5224], ["N", 0.6667, 0.3333, 0.5224], ["N", 0.8333, 0.6667, 0.5224], ["N", 0.8333, 0.1667, 0.5224], ["Ga", 0.0, 0.5, 0.4812], ["Ga", 0.1667, 0.8333, 0.4812], ["Ga", 0.0, 0.0, 0.4812], ["Ga", 0.1667, 0.3333, 0.4812], ["Ga", 0.3333, 0.6667, 0.4812], ["Ga", 0.3333, 0.1667, 0.4812], ["Ga", 0.5, 0.5, 0.4812], ["Ga", 0.6667, 0.8333, 0.4812], ["Ga", 0.5, 0.0, 0.4812], ["Ga", 0.6667, 0.3333, 0.4812], ["Ga", 0.8333, 0.6667, 0.4812], ["Ga", 0.8333, 0.1667, 0.4812], ["N", 0.1667, 0.6667, 0.4677], ["N", 0.3333, 1.0, 0.4677], ["N", 0.1667, 0.1667, 0.4677], ["N", 0.3333, 0.5, 0.4677], ["N", 0.5, 0.8333, 0.4677], ["N", 0.5, 0.3333, 0.4677], ["N", 0.6667, 0.6667, 0.4677], ["N", 0.8333, 1.0, 0.4677], ["N", 0.6667, 0.1667, 0.4677], ["N", 0.8333, 0.5, 0.4677], ["N", 0.0, 0.8333, 0.4677], ["N", 1.0, 0.3333, 0.4677], ["Ga", 0.1667, 0.6667, 0.4265], ["Ga", 0.3333, 1.0, 0.4265], ["Ga", 0.1667, 0.1667, 0.4265], ["Ga", 0.3333, 0.5, 0.4265], ["Ga", 0.5, 0.8333, 0.4265], ["Ga", 0.5, 0.3333, 0.4265], ["Ga", 0.6667, 0.6667, 0.4265], ["Ga", 0.8333, 1.0, 0.4265], ["Ga", 0.6667, 0.1667, 0.4265], ["Ga", 0.8333, 0.5, 0.4265], ["Ga", 0.0, 0.8333, 0.4265], ["Ga", 1.0, 0.3333, 0.4265], ["N", 0.0, 0.5, 0.413], ["N", 0.1667, 0.8333, 0.413], ["N", 0.0, 0.0, 0.413], ["N", 0.1667, 0.3333, 0.413], ["N", 0.3333, 0.6667, 0.413], ["N", 0.3333, 0.1667, 0.413], ["N", 0.5, 0.5, 0.413], ["N", 0.6667, 0.8333, 0.413], ["N", 0.5, 0.0, 0.413], ["N", 0.6667, 0.3333, 0.413], ["N", 0.8333, 0.6667, 0.413], ["N", 0.8333, 0.1667, 0.413], ["Ga", 0.0, 0.5, 0.3719], ["Ga", 0.1667, 0.8333, 0.3719], ["Ga", 0.0, 0.0, 0.3719], ["Ga", 0.1667, 0.3333, 0.3719], ["Ga", 0.3333, 0.6667, 0.3719], ["Ga", 0.3333, 0.1667, 0.3719], ["Ga", 0.5, 0.5, 0.3719], ["Ga", 0.6667, 0.8333, 0.3719], ["Ga", 0.5, 0.0, 0.3719], ["Ga", 0.6667, 0.3333, 0.3719], ["Ga", 0.8333, 0.6667, 0.3719], ["Ga", 0.8333, 0.1667, 0.3719], ["N", 0.1667, 0.6667, 0.3584], ["N", 0.3333, 1.0, 0.3584], ["N", 0.1667, 0.1667, 0.3584], ["N", 0.3333, 0.5, 0.3584], ["N", 0.5, 0.8333, 0.3584], ["N", 0.5, 0.3333, 0.3584], ["N", 0.6667, 0.6667, 0.3584], ["N", 0.8333, 1.0, 0.3584], ["N", 0.6667, 0.1667, 0.3584], ["N", 0.8333, 0.5, 0.3584], ["N", 0.0, 0.8333, 0.3584], ["N", 1.0, 0.3333, 0.3584], ["H", 0.3333, 1.0, 0.3369], ["H", 0.1667, 0.1667, 0.3369], ["H", 0.3333, 0.5, 0.3369], ["H", 0.5, 0.8333, 0.3369], ["H", 0.6667, 0.6667, 0.3369], ["H", 0.6667, 0.1667, 0.3369], ["H", 0.8333, 0.5, 0.3369], ["H", 0.0, 0.8333, 0.3369], ["H", 1.0, 0.3333, 0.3369], ["Ga", 0.9988, 0.505, 0.0013], ["Ga", 0.1717, 0.832, 0.9984], ["Ga", 0.9871, 0.9917, 0.995], ["Ga", 0.1692, 0.3386, 0.0017], ["Ga", 0.3401, 0.666, 0.9999], ["Ga", 0.3285, 0.1624, 0.0003], ["Ga", 0.4993, 0.4954, 0.0015], ["Ga", 0.6641, 0.8428, 0.001], ["Ga", 0.5079, 0.0022, 0.9999], ["Ga", 0.6639, 0.3336, 0.0003], ["Ga", 0.8312, 0.6684, 0.997], ["Ga", 0.8418, 0.1753, 0.0033], ["N", 0.1698, 0.666, 0.0127], ["N", 0.3367, 0.9974, 0.013], ["N", 0.1567, 0.1604, 0.0112], ["N", 0.3366, 0.5012, 0.0158], ["N", 0.4963, 0.8355, 0.0151], ["N", 0.4974, 0.3277, 0.0154], ["N", 0.667, 0.6718, 0.0118], ["N", 0.8358, 0.0024, 0.0144], ["N", 0.6687, 0.1687, 0.0131], ["N", 0.8318, 0.5037, 0.0132], ["N", 0.0019, 0.8343, 0.0106], ["N", 0.0038, 0.3435, 0.0156], ["Ga", 0.1678, 0.6668, 0.0542], ["Ga", 0.3339, 0.9994, 0.0542], ["Ga", 0.1645, 0.165, 0.0535], ["Ga", 0.334, 0.5006, 0.0555], ["Ga", 0.4991, 0.8334, 0.0553], ["Ga", 0.4994, 0.3325, 0.0553], ["Ga", 0.6669, 0.6673, 0.0539], ["Ga", 0.8347, 0.9998, 0.0549], ["Ga", 0.6661, 0.1667, 0.0548], ["Ga", 0.8331, 0.5009, 0.0545], ["Ga", 0.0002, 0.8341, 0.0531], ["Ga", 0.0012, 0.3353, 0.0558], ["N", 0.0, 0.5, 0.0681], ["N", 0.1667, 0.8333, 0.0681], ["N", 0.0, 0.0, 0.0681], ["N", 0.1667, 0.3333, 0.0681], ["N", 0.3333, 0.6667, 0.0681], ["N", 0.3333, 0.1667, 0.0681], ["N", 0.5, 0.5, 0.0681], ["N", 0.6667, 0.8333, 0.0681], ["N", 0.5, 0.0, 0.0681], ["N", 0.6667, 0.3333, 0.0681], ["N", 0.8333, 0.6667, 0.0681], ["N", 0.8333, 0.1667, 0.0681], ["Ga", 0.0, 0.5, 0.1093], ["Ga", 0.1667, 0.8333, 0.1093], ["Ga", 0.0, 0.0, 0.1093], ["Ga", 0.1667, 0.3333, 0.1093], ["Ga", 0.3333, 0.6667, 0.1093], ["Ga", 0.3333, 0.1667, 0.1093], ["Ga", 0.5, 0.5, 0.1093], ["Ga", 0.6667, 0.8333, 0.1093], ["Ga", 0.5, 0.0, 0.1093], ["Ga", 0.6667, 0.3333, 0.1093], ["Ga", 0.8333, 0.6667, 0.1093], ["Ga", 0.8333, 0.1667, 0.1093], ["N", 0.1667, 0.6667, 0.1228], ["N", 0.3333, 1.0, 0.1228], ["N", 0.1667, 0.1667, 0.1228], ["N", 0.3333, 0.5, 0.1228], ["N", 0.5, 0.8333, 0.1228], ["N", 0.5, 0.3333, 0.1228], ["N", 0.6667, 0.6667, 0.1228], ["N", 0.8333, 1.0, 0.1228], ["N", 0.6667, 0.1667, 0.1228], ["N", 0.8333, 0.5, 0.1228], ["N", 0.0, 0.8333, 0.1228], ["N", 1.0, 0.3333, 0.1228], ["Ga", 0.1667, 0.6667, 0.164], ["Ga", 0.3333, 1.0, 0.164], ["Ga", 0.1667, 0.1667, 0.164], ["Ga", 0.3333, 0.5, 0.164], ["Ga", 0.5, 0.8333, 0.164], ["Ga", 0.5, 0.3333, 0.164], ["Ga", 0.6667, 0.6667, 0.164], ["Ga", 0.8333, 1.0, 0.164], ["Ga", 0.6667, 0.1667, 0.164], ["Ga", 0.8333, 0.5, 0.164], ["Ga", 0.0, 0.8333, 0.164], ["Ga", 1.0, 0.3333, 0.164], ["N", 0.0, 0.5, 0.1774], ["N", 0.1667, 0.8333, 0.1774], ["N", 0.0, 0.0, 0.1774], ["N", 0.1667, 0.3333, 0.1774], ["N", 0.3333, 0.6667, 0.1774], ["N", 0.3333, 0.1667, 0.1774], ["N", 0.5, 0.5, 0.1774], ["N", 0.6667, 0.8333, 0.1774], ["N", 0.5, 0.0, 0.1774], ["N", 0.6667, 0.3333, 0.1774], ["N", 0.8333, 0.6667, 0.1774], ["N", 0.8333, 0.1667, 0.1774], ["Ga", 0.0, 0.5, 0.2186], ["Ga", 0.1667, 0.8333, 0.2186], ["Ga", 0.0, 0.0, 0.2186], ["Ga", 0.1667, 0.3333, 0.2186], ["Ga", 0.3333, 0.6667, 0.2186], ["Ga", 0.3333, 0.1667, 0.2186], ["Ga", 0.5, 0.5, 0.2186], ["Ga", 0.6667, 0.8333, 0.2186], ["Ga", 0.5, 0.0, 0.2186], ["Ga", 0.6667, 0.3333, 0.2186], ["Ga", 0.8333, 0.6667, 0.2186], ["Ga", 0.8333, 0.1667, 0.2186], ["N", 0.1667, 0.6667, 0.2321], ["N", 0.3333, 1.0, 0.2321], ["N", 0.1667, 0.1667, 0.2321], ["N", 0.3333, 0.5, 0.2321], ["N", 0.5, 0.8333, 0.2321], ["N", 0.5, 0.3333, 0.2321], ["N", 0.6667, 0.6667, 0.2321], ["N", 0.8333, 1.0, 0.2321], ["N", 0.6667, 0.1667, 0.2321], ["N", 0.8333, 0.5, 0.2321], ["N", 0.0, 0.8333, 0.2321], ["N", 1.0, 0.3333, 0.2321], ["H", 0.3333, 1.0, 0.2536], ["H", 0.1667, 0.1667, 0.2536], ["H", 0.3333, 0.5, 0.2536], ["H", 0.5, 0.8333, 0.2536], ["H", 0.6667, 0.6667, 0.2536], ["H", 0.6667, 0.1667, 0.2536], ["H", 0.8333, 0.5, 0.2536], ["H", 0.0, 0.8333, 0.2536], ["H", 1.0, 0.3333, 0.2536], ["N", 0.6797, 0.8187, 0.7204], ["Si", 0.7974, 0.6836, 0.8205], ["O", 0.8966, 0.9749, 0.8599], ["N", 0.4512, 0.4371, 0.964], ["Si", 0.8112, 0.0358, 0.9503], ["N", 0.8263, 0.6539, 0.956], ["Si", 0.8712, 0.6178, 0.8895], ["N", 0.8646, 0.9135, 0.6727], ["N", 0.3569, 0.4248, 0.848], ["Si", 0.3052, 0.281, 0.644], ["O", 0.0327, 0.6849, 0.9109], ["Si", 0.4126, 0.3079, 0.7904], ["N", 0.3487, 0.2197, 0.7175], ["O", 0.8723, 0.5156, 0.7259], ["O", 0.7999, 0.162, 0.6272], ["N", 0.3526, 0.1728, 0.6274], ["Si", 0.0774, 0.8586, 0.7157], ["N", 0.2365, 0.9419, 0.6954], ["N", 0.3472, 0.481, 0.9148], ["Si", 0.0332, 0.5838, 0.7383], ["N", 0.4381, 0.6792, 0.8761], ["Si", 0.1954, 0.4668, 0.9027], ["N", 0.2113, 0.6271, 0.9145], ["Si", 0.4818, 0.5819, 0.7981], ["N", 0.2573, 0.4666, 0.6765], ["Si", 0.0148, 0.3021, 0.7375], ["Si", 0.831, 0.1713, 0.6861], ["Si", 0.2693, 0.8039, 0.7017], ["O", 0.1373, 0.7423, 0.6267], ["Si", 0.3728, 0.7683, 0.8936], ["N", 0.6106, 0.5763, 0.8215], ["N", 0.3411, 0.1478, 0.9611], ["Si", 0.9907, 0.4258, 0.8537], ["Si", 0.8555, 0.8776, 0.7084], ["N", 0.7617, 0.0846, 0.9176], ["Si", 0.897, 0.4684, 0.7958], ["N", 0.6946, 0.4701, 0.6815], ["O", 0.3914, 0.6379, 0.818], ["N", 0.2046, 0.8279, 0.9584], ["O", 0.5629, 0.6867, 0.7713], ["N", 0.4925, 0.8733, 0.9164], ["Si", 0.0083, 0.0659, 0.6588], ["Si", 0.7186, 0.7903, 0.6507], ["N", 0.3518, 0.2121, 0.819], ["N", 0.5556, 0.3304, 0.8612], ["O", 0.0623, 0.4758, 0.6381], ["N", 0.9604, 0.2463, 0.7708], ["N", 0.7414, 0.6563, 0.635], ["Si", 0.7817, 0.1597, 0.7816], ["N", 0.9849, 0.4058, 0.8186], ["N", 0.762, 0.311, 0.7842], ["Si", 0.9341, 0.8592, 0.8717], ["Si", 0.4974, 0.1712, 0.6391], ["Si", 0.5108, 0.6119, 0.9007], ["O", 0.3827, 0.0331, 0.8555], ["Si", 0.4785, 0.3088, 0.9509], ["Si", 0.2386, 0.2521, 0.8383], ["N", 0.186, 0.3142, 0.6288], ["Si", 0.2536, 0.94, 0.8781], ["Si", 0.5051, 0.3367, 0.7339], ["Si", 0.6381, 0.4912, 0.6489], ["N", 0.9648, 0.5515, 0.8683], ["Si", 0.5336, 0.4725, 0.851], ["N", 0.6811, 0.0149, 0.6773], ["Si", 0.3449, 0.4929, 0.9517], ["O", 0.0099, 0.5626, 0.7723], ["N", 0.4964, 0.1836, 0.6746], ["N", 0.3358, 0.6482, 0.6313], ["N", 0.1983, 0.6798, 0.6788], ["Si", 0.5379, 0.793, 0.9443], ["O", 0.8809, 0.2689, 0.8682], ["O", 0.6103, 0.1793, 0.8994], ["N", 0.4981, 0.2683, 0.7675], ["N", 0.1661, 0.4918, 0.8663], ["O", 0.5929, 0.5609, 0.8802], ["O", 0.847, 0.6963, 0.8555], ["N", 0.1763, 0.4015, 0.9639], ["Si", 0.4028, 0.1839, 0.8512], ["N", 0.8697, 0.7712, 0.9022], ["N", 0.8908, 0.7447, 0.712], ["O", 0.0958, 0.9003, 0.867], ["N", 0.8245, 0.1003, 0.8116], ["N", 0.7621, 0.469, 0.9085], ["N", 0.2597, 0.7872, 0.8719], ["O", 0.7863, 0.2876, 0.6788], ["Si", 0.6667, 0.0215, 0.64], ["O", 0.0147, 0.0183, 0.6276], ["Si", 0.5831, 0.0515, 0.9209], ["N", 0.6526, 0.3524, 0.9608], ["N", 0.2007, 0.157, 0.6739], ["N", 0.8952, 0.9397, 0.9528], ["Si", 0.7707, 0.5694, 0.7124], ["O", 0.8726, 0.1921, 0.7196], ["O", 0.8481, 0.5729, 0.8096], ["N", 0.65, 0.9262, 0.9654], ["N", 0.3707, 0.4253, 0.7838], ["N", 0.6224, 0.2799, 0.7251], ["N", 0.1599, 0.3022, 0.7254], ["N", 0.6803, 0.8825, 0.6274], ["Si", 0.3214, 0.001, 0.9438], ["Si", 0.5627, 0.6525, 0.7375], ["Si", 0.8092, 0.7756, 0.9355], ["N", 0.1417, 0.7562, 0.7301], ["N", 0.0393, 0.9995, 0.7199], ["Si", 0.1906, 0.6532, 0.6451], ["N", 0.0973, 0.4787, 0.7279], ["O", 0.6394, 0.0862, 0.762], ["N", 0.5585, 0.7157, 0.6714], ["O", 0.4835, 0.3143, 0.9166], ["Si", 0.9919, 0.2565, 0.8067], ["N", 0.0326, 0.3339, 0.915], ["O", 0.2607, 0.1759, 0.8661], ["Si", 0.1739, 0.1719, 0.7123], ["N", 0.9839, 0.208, 0.6684], ["N", 0.0759, 0.1879, 0.8248], ["N", 0.611, 0.5243, 0.7312], ["Si", 0.7918, 0.4909, 0.9455], ["Si", 0.2415, 0.4761, 0.7129], ["Si", 0.3371, 0.5678, 0.8491], ["N", 0.4011, 0.6639, 0.962], ["Si", 0.6318, 0.2347, 0.7594], ["Si", 0.6562, 0.3009, 0.6902], ["Si", 0.1111, 0.3676, 0.6535], ["Si", 0.8992, 0.0019, 0.8244], ["Si", 0.8813, 0.22, 0.8997], ["O", 0.6326, 0.3478, 0.6305], ["N", 0.4605, 0.4553, 0.6441], ["O", 0.4992, 0.0499, 0.9504], ["Si", 0.1165, 0.674, 0.9403], ["N", 0.6247, 0.7202, 0.9265], ["O", 0.4387, 0.851, 0.7068], ["N", 0.8642, 0.8496, 0.8107], ["Si", 0.334, 0.1137, 0.6891], ["N", 0.892, 0.1989, 0.9648], ["N", 0.2984, 0.9927, 0.91], ["N", 0.9803, 0.5044, 0.9557], ["Si", 0.4064, 0.5831, 0.6556], ["Si", 0.5798, 0.8525, 0.6947], ["Si", 0.6049, 0.3259, 0.8963], ["O", 0.3996, 0.5837, 0.7253], ["Si", 0.0173, 0.3538, 0.9517], ["Si", 0.119, 0.6455, 0.8849], ["N", 0.5246, 0.0399, 0.6289]]}, "structure_after_r2scan": {"lattice_angstrom": [[9.567, 5.524, 0.0], [-9.567, 5.524, 0.0], [0.0, 0.0, 47.516]], "sites_fractional": [["Ga", 0.0097, 0.5008, 0.592], ["Ga", 0.1627, 0.8192, 0.5916], ["Ga", 0.0021, 0.0026, 0.5899], ["Ga", 0.1693, 0.3288, 0.5904], ["Ga", 0.341, 0.6651, 0.592], ["Ga", 0.33, 0.1602, 0.5885], ["Ga", 0.4985, 0.4974, 0.5887], ["Ga", 0.6683, 0.84, 0.5894], ["Ga", 0.4989, 0.0001, 0.5897], ["Ga", 0.6693, 0.3363, 0.5894], ["Ga", 0.8254, 0.6706, 0.5962], ["Ga", 0.8319, 0.1657, 0.5896], ["N", 0.1719, 0.6592, 0.5761], ["N", 0.327, 0.9906, 0.577], ["N", 0.1681, 0.1646, 0.5754], ["N", 0.3349, 0.4972, 0.5766], ["N", 0.4994, 0.8346, 0.5763], ["N", 0.5022, 0.334, 0.5762], ["N", 0.6642, 0.6672, 0.5774], ["N", 0.8378, 0.0034, 0.5755], ["N", 0.667, 0.1711, 0.5757], ["N", 0.8398, 0.5066, 0.5813], ["N", 0.9964, 0.8281, 0.5796], ["N", 0.0021, 0.333, 0.5781], ["Ga", 0.1679, 0.6657, 0.5358], ["Ga", 0.3322, 0.9979, 0.536], ["Ga", 0.1664, 0.1663, 0.5352], ["Ga", 0.3335, 0.5003, 0.5357], ["Ga", 0.4993, 0.8332, 0.5358], ["Ga", 0.5001, 0.3337, 0.5353], ["Ga", 0.6669, 0.6672, 0.5361], ["Ga", 0.8342, 0.0007, 0.5354], ["Ga", 0.6666, 0.167, 0.5353], ["Ga", 0.8352, 0.5023, 0.5371], ["Ga", 0.9991, 0.8321, 0.5373], ["Ga", 0.0003, 0.3334, 0.5363], ["N", 0.0, 0.5, 0.5224], ["N", 0.1667, 0.8333, 0.5224], ["N", 0.0, 0.0, 0.5224], ["N", 0.1667, 0.3333, 0.5224], ["N", 0.3333, 0.6667, 0.5224], ["N", 0.3333, 0.1667, 0.5224], ["N", 0.5, 0.5, 0.5224], ["N", 0.6667, 0.8333, 0.5224], ["N", 0.5, 0.0, 0.5224], ["N", 0.6667, 0.3333, 0.5224], ["N", 0.8333, 0.6667, 0.5224], ["N", 0.8333, 0.1667, 0.5224], ["Ga", 0.0, 0.5, 0.4812], ["Ga", 0.1667, 0.8333, 0.4812], ["Ga", 0.0, 0.0, 0.4812], ["Ga", 0.1667, 0.3333, 0.4812], ["Ga", 0.3333, 0.6667, 0.4812], ["Ga", 0.3333, 0.1667, 0.4812], ["Ga", 0.5, 0.5, 0.4812], ["Ga", 0.6667, 0.8333, 0.4812], ["Ga", 0.5, 0.0, 0.4812], ["Ga", 0.6667, 0.3333, 0.4812], ["Ga", 0.8333, 0.6667, 0.4812], ["Ga", 0.8333, 0.1667, 0.4812], ["N", 0.1667, 0.6667, 0.4677], ["N", 0.3333, 1.0, 0.4677], ["N", 0.1667, 0.1667, 0.4677], ["N", 0.3333, 0.5, 0.4677], ["N", 0.5, 0.8333, 0.4677], ["N", 0.5, 0.3333, 0.4677], ["N", 0.6667, 0.6667, 0.4677], ["N", 0.8333, 1.0, 0.4677], ["N", 0.6667, 0.1667, 0.4677], ["N", 0.8333, 0.5, 0.4677], ["N", 0.0, 0.8333, 0.4677], ["N", 1.0, 0.3333, 0.4677], ["Ga", 0.1667, 0.6667, 0.4265], ["Ga", 0.3333, 1.0, 0.4265], ["Ga", 0.1667, 0.1667, 0.4265], ["Ga", 0.3333, 0.5, 0.4265], ["Ga", 0.5, 0.8333, 0.4265], ["Ga", 0.5, 0.3333, 0.4265], ["Ga", 0.6667, 0.6667, 0.4265], ["Ga", 0.8333, 1.0, 0.4265], ["Ga", 0.6667, 0.1667, 0.4265], ["Ga", 0.8333, 0.5, 0.4265], ["Ga", 0.0, 0.8333, 0.4265], ["Ga", 1.0, 0.3333, 0.4265], ["N", 0.0, 0.5, 0.413], ["N", 0.1667, 0.8333, 0.413], ["N", 0.0, 0.0, 0.413], ["N", 0.1667, 0.3333, 0.413], ["N", 0.3333, 0.6667, 0.413], ["N", 0.3333, 0.1667, 0.413], ["N", 0.5, 0.5, 0.413], ["N", 0.6667, 0.8333, 0.413], ["N", 0.5, 0.0, 0.413], ["N", 0.6667, 0.3333, 0.413], ["N", 0.8333, 0.6667, 0.413], ["N", 0.8333, 0.1667, 0.413], ["Ga", 0.0, 0.5, 0.3719], ["Ga", 0.1667, 0.8333, 0.3719], ["Ga", 0.0, 0.0, 0.3719], ["Ga", 0.1667, 0.3333, 0.3719], ["Ga", 0.3333, 0.6667, 0.3719], ["Ga", 0.3333, 0.1667, 0.3719], ["Ga", 0.5, 0.5, 0.3719], ["Ga", 0.6667, 0.8333, 0.3719], ["Ga", 0.5, 0.0, 0.3719], ["Ga", 0.6667, 0.3333, 0.3719], ["Ga", 0.8333, 0.6667, 0.3719], ["Ga", 0.8333, 0.1667, 0.3719], ["N", 0.1667, 0.6667, 0.3584], ["N", 0.3333, 1.0, 0.3584], ["N", 0.1667, 0.1667, 0.3584], ["N", 0.3333, 0.5, 0.3584], ["N", 0.5, 0.8333, 0.3584], ["N", 0.5, 0.3333, 0.3584], ["N", 0.6667, 0.6667, 0.3584], ["N", 0.8333, 1.0, 0.3584], ["N", 0.6667, 0.1667, 0.3584], ["N", 0.8333, 0.5, 0.3584], ["N", 0.0, 0.8333, 0.3584], ["N", 1.0, 0.3333, 0.3584], ["H", 0.3333, 1.0, 0.3369], ["H", 0.1667, 0.1667, 0.3369], ["H", 0.3333, 0.5, 0.3369], ["H", 0.5, 0.8333, 0.3369], ["H", 0.6667, 0.6667, 0.3369], ["H", 0.6667, 0.1667, 0.3369], ["H", 0.8333, 0.5, 0.3369], ["H", 0.0, 0.8333, 0.3369], ["H", 1.0, 0.3333, 0.3369], ["Ga", 0.998, 0.5049, 0.001], ["Ga", 0.1707, 0.8318, 0.9983], ["Ga", 0.986, 0.9912, 0.995], ["Ga", 0.1681, 0.339, 0.0017], ["Ga", 0.34, 0.6662, 0.9999], ["Ga", 0.3278, 0.1619, 0.0001], ["Ga", 0.4977, 0.4945, 0.0015], ["Ga", 0.6633, 0.8426, 0.0009], ["Ga", 0.5066, 0.0024, 0.9996], ["Ga", 0.663, 0.3337, 0.0003], ["Ga", 0.8303, 0.6681, 0.9969], ["Ga", 0.8409, 0.1745, 0.0032], ["N", 0.1692, 0.6659, 0.0126], ["N", 0.3355, 0.9972, 0.013], ["N", 0.1567, 0.1613, 0.0112], ["N", 0.3359, 0.5012, 0.0157], ["N", 0.4959, 0.8359, 0.015], ["N", 0.4965, 0.3274, 0.0153], ["N", 0.6661, 0.6715, 0.0118], ["N", 0.8349, 0.0021, 0.0144], ["N", 0.6682, 0.1688, 0.013], ["N", 0.8313, 0.5038, 0.0132], ["N", 0.0008, 0.8338, 0.0106], ["N", 0.0029, 0.3434, 0.0156], ["Ga", 0.1676, 0.6667, 0.0542], ["Ga", 0.3339, 0.9994, 0.0542], ["Ga", 0.1643, 0.165, 0.0535], ["Ga", 0.3339, 0.5005, 0.0555], ["Ga", 0.499, 0.8336, 0.0553], ["Ga", 0.4993, 0.3324, 0.0552], ["Ga", 0.6669, 0.6674, 0.0538], ["Ga", 0.8346, 0.9998, 0.0549], ["Ga", 0.6659, 0.1667, 0.0547], ["Ga", 0.833, 0.5009, 0.0544], ["Ga", 0.0, 0.834, 0.0531], ["Ga", 0.0011, 0.3355, 0.0557], ["N", 0.0, 0.5, 0.0681], ["N", 0.1667, 0.8333, 0.0681], ["N", 0.0, 0.0, 0.0681], ["N", 0.1667, 0.3333, 0.0681], ["N", 0.3333, 0.6667, 0.0681], ["N", 0.3333, 0.1667, 0.0681], ["N", 0.5, 0.5, 0.0681], ["N", 0.6667, 0.8333, 0.0681], ["N", 0.5, 0.0, 0.0681], ["N", 0.6667, 0.3333, 0.0681], ["N", 0.8333, 0.6667, 0.0681], ["N", 0.8333, 0.1667, 0.0681], ["Ga", 0.0, 0.5, 0.1093], ["Ga", 0.1667, 0.8333, 0.1093], ["Ga", 0.0, 0.0, 0.1093], ["Ga", 0.1667, 0.3333, 0.1093], ["Ga", 0.3333, 0.6667, 0.1093], ["Ga", 0.3333, 0.1667, 0.1093], ["Ga", 0.5, 0.5, 0.1093], ["Ga", 0.6667, 0.8333, 0.1093], ["Ga", 0.5, 0.0, 0.1093], ["Ga", 0.6667, 0.3333, 0.1093], ["Ga", 0.8333, 0.6667, 0.1093], ["Ga", 0.8333, 0.1667, 0.1093], ["N", 0.1667, 0.6667, 0.1228], ["N", 0.3333, 1.0, 0.1228], ["N", 0.1667, 0.1667, 0.1228], ["N", 0.3333, 0.5, 0.1228], ["N", 0.5, 0.8333, 0.1228], ["N", 0.5, 0.3333, 0.1228], ["N", 0.6667, 0.6667, 0.1228], ["N", 0.8333, 1.0, 0.1228], ["N", 0.6667, 0.1667, 0.1228], ["N", 0.8333, 0.5, 0.1228], ["N", 0.0, 0.8333, 0.1228], ["N", 1.0, 0.3333, 0.1228], ["Ga", 0.1667, 0.6667, 0.164], ["Ga", 0.3333, 1.0, 0.164], ["Ga", 0.1667, 0.1667, 0.164], ["Ga", 0.3333, 0.5, 0.164], ["Ga", 0.5, 0.8333, 0.164], ["Ga", 0.5, 0.3333, 0.164], ["Ga", 0.6667, 0.6667, 0.164], ["Ga", 0.8333, 1.0, 0.164], ["Ga", 0.6667, 0.1667, 0.164], ["Ga", 0.8333, 0.5, 0.164], ["Ga", 0.0, 0.8333, 0.164], ["Ga", 1.0, 0.3333, 0.164], ["N", 0.0, 0.5, 0.1774], ["N", 0.1667, 0.8333, 0.1774], ["N", 0.0, 0.0, 0.1774], ["N", 0.1667, 0.3333, 0.1774], ["N", 0.3333, 0.6667, 0.1774], ["N", 0.3333, 0.1667, 0.1774], ["N", 0.5, 0.5, 0.1774], ["N", 0.6667, 0.8333, 0.1774], ["N", 0.5, 0.0, 0.1774], ["N", 0.6667, 0.3333, 0.1774], ["N", 0.8333, 0.6667, 0.1774], ["N", 0.8333, 0.1667, 0.1774], ["Ga", 0.0, 0.5, 0.2186], ["Ga", 0.1667, 0.8333, 0.2186], ["Ga", 0.0, 0.0, 0.2186], ["Ga", 0.1667, 0.3333, 0.2186], ["Ga", 0.3333, 0.6667, 0.2186], ["Ga", 0.3333, 0.1667, 0.2186], ["Ga", 0.5, 0.5, 0.2186], ["Ga", 0.6667, 0.8333, 0.2186], ["Ga", 0.5, 0.0, 0.2186], ["Ga", 0.6667, 0.3333, 0.2186], ["Ga", 0.8333, 0.6667, 0.2186], ["Ga", 0.8333, 0.1667, 0.2186], ["N", 0.1667, 0.6667, 0.2321], ["N", 0.3333, 1.0, 0.2321], ["N", 0.1667, 0.1667, 0.2321], ["N", 0.3333, 0.5, 0.2321], ["N", 0.5, 0.8333, 0.2321], ["N", 0.5, 0.3333, 0.2321], ["N", 0.6667, 0.6667, 0.2321], ["N", 0.8333, 1.0, 0.2321], ["N", 0.6667, 0.1667, 0.2321], ["N", 0.8333, 0.5, 0.2321], ["N", 0.0, 0.8333, 0.2321], ["N", 1.0, 0.3333, 0.2321], ["H", 0.3333, 1.0, 0.2536], ["H", 0.1667, 0.1667, 0.2536], ["H", 0.3333, 0.5, 0.2536], ["H", 0.5, 0.8333, 0.2536], ["H", 0.6667, 0.6667, 0.2536], ["H", 0.6667, 0.1667, 0.2536], ["H", 0.8333, 0.5, 0.2536], ["H", 0.0, 0.8333, 0.2536], ["H", 1.0, 0.3333, 0.2536], ["N", 0.682, 0.8174, 0.7204], ["Si", 0.7974, 0.6831, 0.8207], ["O", 0.8983, 0.9769, 0.8607], ["N", 0.4496, 0.4361, 0.964], ["Si", 0.8099, 0.0353, 0.95], ["N", 0.8253, 0.6531, 0.956], ["Si", 0.8702, 0.6176, 0.8894], ["N", 0.8661, 0.9117, 0.6729], ["N", 0.3559, 0.4234, 0.8484], ["Si", 0.3072, 0.2799, 0.6445], ["O", 0.031, 0.6837, 0.9108], ["Si", 0.4129, 0.3069, 0.7902], ["N", 0.3519, 0.2202, 0.7177], ["O", 0.8755, 0.5151, 0.726], ["O", 0.8026, 0.1604, 0.6273], ["N", 0.3545, 0.1718, 0.6277], ["Si", 0.08, 0.8577, 0.7156], ["N", 0.2404, 0.9418, 0.6957], ["N", 0.3458, 0.4811, 0.9149], ["Si", 0.0361, 0.5838, 0.7386], ["N", 0.4368, 0.6778, 0.8762], ["Si", 0.1938, 0.4665, 0.9026], ["N", 0.2092, 0.6261, 0.9145], ["Si", 0.4817, 0.5815, 0.798], ["N", 0.2595, 0.4642, 0.6769], ["Si", 0.0166, 0.301, 0.7378], ["Si", 0.8336, 0.1702, 0.6864], ["Si", 0.2718, 0.8031, 0.7018], ["O", 0.1334, 0.7344, 0.6264], ["Si", 0.3717, 0.7675, 0.8934], ["N", 0.6108, 0.5776, 0.8218], ["N", 0.3402, 0.1469, 0.9609], ["Si", 0.9898, 0.4253, 0.8536], ["Si", 0.858, 0.8765, 0.7086], ["N", 0.7587, 0.084, 0.9177], ["Si", 0.8986, 0.4691, 0.7958], ["N", 0.6978, 0.4701, 0.6817], ["O", 0.3898, 0.6358, 0.818], ["N", 0.2019, 0.8268, 0.9583], ["O", 0.564, 0.6872, 0.7716], ["N", 0.4913, 0.8715, 0.9163], ["Si", 0.0102, 0.0634, 0.659], ["Si", 0.7203, 0.7894, 0.6509], ["N", 0.3522, 0.2118, 0.8188], ["N", 0.5557, 0.3295, 0.8611], ["O", 0.0643, 0.4725, 0.6386], ["N", 0.9608, 0.2435, 0.771], ["N", 0.7419, 0.6549, 0.6349], ["Si", 0.7824, 0.1592, 0.7818], ["N", 0.9854, 0.4053, 0.8185], ["N", 0.7644, 0.3118, 0.784], ["Si", 0.9338, 0.8587, 0.8716], ["Si", 0.4999, 0.1713, 0.6393], ["Si", 0.5092, 0.6103, 0.9005], ["O", 0.3846, 0.0318, 0.8554], ["Si", 0.4771, 0.3084, 0.9507], ["Si", 0.2394, 0.251, 0.8386], ["N", 0.1879, 0.3124, 0.6291], ["Si", 0.2545, 0.9393, 0.8778], ["Si", 0.5077, 0.3378, 0.7341], ["Si", 0.64, 0.4908, 0.6493], ["N", 0.9631, 0.55, 0.8684], ["Si", 0.5331, 0.4714, 0.8509], ["N", 0.6837, 0.0138, 0.6774], ["Si", 0.3435, 0.4921, 0.9516], ["O", 0.0123, 0.564, 0.7725], ["N", 0.4995, 0.1848, 0.6747], ["N", 0.3367, 0.6464, 0.6315], ["N", 0.2007, 0.6782, 0.679], ["Si", 0.5371, 0.7919, 0.9442], ["O", 0.8807, 0.2679, 0.8679], ["O", 0.6094, 0.18, 0.8999], ["N", 0.5007, 0.2686, 0.7676], ["N", 0.165, 0.4919, 0.8663], ["O", 0.5916, 0.559, 0.8803], ["O", 0.8462, 0.6947, 0.8559], ["N", 0.1748, 0.4008, 0.9639], ["Si", 0.4041, 0.1819, 0.8507], ["N", 0.8695, 0.7712, 0.9023], ["N", 0.8939, 0.7443, 0.712], ["O", 0.0958, 0.8993, 0.8672], ["N", 0.8255, 0.0991, 0.8116], ["N", 0.7603, 0.4688, 0.9085], ["N", 0.2588, 0.7861, 0.8717], ["O", 0.7889, 0.2866, 0.679], ["Si", 0.6686, 0.0207, 0.6403], ["O", 0.0164, 0.016, 0.6278], ["Si", 0.5794, 0.0493, 0.9208], ["N", 0.6509, 0.352, 0.9607], ["N", 0.203, 0.1556, 0.6741], ["N", 0.8921, 0.9376, 0.9531], ["Si", 0.774, 0.569, 0.7128], ["O", 0.8747, 0.1913, 0.7198], ["O", 0.8482, 0.5725, 0.8097], ["N", 0.6491, 0.9248, 0.9654], ["N", 0.3728, 0.4252, 0.7837], ["N", 0.6249, 0.2803, 0.7252], ["N", 0.1613, 0.3008, 0.7255], ["N", 0.6809, 0.8809, 0.6275], ["Si", 0.3205, 0.9996, 0.9435], ["Si", 0.565, 0.6521, 0.7378], ["Si", 0.8077, 0.775, 0.9353], ["N", 0.144, 0.7555, 0.7299], ["N", 0.0422, 0.9978, 0.7199], ["Si", 0.1907, 0.6502, 0.6456], ["N", 0.1001, 0.4781, 0.7285], ["O", 0.6397, 0.086, 0.7624], ["N", 0.5605, 0.7149, 0.6714], ["O", 0.482, 0.3148, 0.9164], ["Si", 0.9926, 0.256, 0.8069], ["N", 0.03, 0.3341, 0.9149], ["O", 0.2622, 0.1729, 0.866], ["Si", 0.1768, 0.1712, 0.7125], ["N", 0.9861, 0.2053, 0.6687], ["N", 0.076, 0.187, 0.8253], ["N", 0.6144, 0.525, 0.7314], ["Si", 0.7899, 0.4901, 0.9453], ["Si", 0.2435, 0.4751, 0.7133], ["Si", 0.3364, 0.5666, 0.8491], ["N", 0.4004, 0.6633, 0.9621], ["Si", 0.6335, 0.2349, 0.7595], ["Si", 0.6596, 0.3011, 0.6904], ["Si", 0.1137, 0.3654, 0.6541], ["Si", 0.9012, 0.0034, 0.8251], ["Si", 0.8785, 0.2195, 0.8994], ["O", 0.6342, 0.3477, 0.6306], ["N", 0.4625, 0.4545, 0.6443], ["O", 0.4975, 0.0474, 0.9508], ["Si", 0.1136, 0.6724, 0.94], ["N", 0.6235, 0.719, 0.9264], ["O", 0.4408, 0.8489, 0.7069], ["N", 0.8674, 0.8505, 0.8118], ["Si", 0.3371, 0.1135, 0.6894], ["N", 0.8919, 0.1982, 0.9648], ["N", 0.3026, 0.9926, 0.9097], ["N", 0.979, 0.5038, 0.9558], ["Si", 0.4077, 0.5822, 0.656], ["Si", 0.5826, 0.8517, 0.695], ["Si", 0.6034, 0.3258, 0.8962], ["O", 0.4018, 0.5827, 0.7256], ["Si", 0.0157, 0.3533, 0.9515], ["Si", 0.1179, 0.6444, 0.8847], ["N", 0.5269, 0.0398, 0.629]]}, "definitions": "The barrier for holes is the channel's valence edge less the insulator's, and that for electrons is the insulator's conduction edge less the channel's. By our own rule, the glass's valence edge passes over one filled level for every 20 anions, which in oxides usually puts it 0.2 to 0.7 eV under the highest, and with nitrogen can put it further. Its conduction edge passes over up to as many empty levels that are spread over fewer than ten atoms.", "run_times": ["r²SCAN and HSE06 on the channel's crystal (4 atoms): 11 s on 16 vCPUs (Intel Xeon).", "melt, quench and vibrations of the glass with PET-MAD, 6 runs (129 atoms): 2,822 to 3,154 s each on 4 vCPUs (AMD EPYC).", "r²SCAN relaxation of the glass in the DFT code, 5 runs (129 atoms): 83 to 142 s each on 16 vCPUs (AMD EPYC, Intel Xeon).", "levels of the glass in the DFT code, once with HSE06 and twice with dielectric-dependent PBE0, 5 runs (129 atoms): 141 to 441 s each on 16 vCPUs (AMD EPYC, Intel Xeon).", "r²SCAN relaxation of the glass in the DFT code, with no result: 363 s on 16 vCPUs (Intel Xeon).", "melt and quench of the insulator on the channel with PET-MAD, 10 runs (311 atoms): 943 to 1,891 s each on 16 vCPUs (AMD EPYC, Intel Xeon).", "r²SCAN relaxation of the stack in the DFT code, 10 runs (401 atoms): 306 to 1,859 s each on 16 vCPUs (AMD EPYC, Intel Xeon)."]}